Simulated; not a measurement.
{"formula": "TlHgScF6", "space_group": "P312", "property": "band gap", "method": {"name": "HSE06, without phonons or spin–orbit coupling, but for the values that name the coupling", "program": "dft"}, "notes": ["HSE06's band edges were sought on its k-mesh, at points where the ground state's bands lie at or near their edges, and where its own levels pointed to a narrower gap. So a place that symmetry doesn't fix is usually taken from those bands, and is only rough.", "The change that spin–orbit coupling makes to the gap is from HSE06 made self-consistent with it.", "In our tests on five halides of Tl or Pb, HSE06's gap with the coupling was 0.4 to 1.0 eV narrower than the measured one.", "Coordinates of k are in the reciprocal axes of the conventional cell."], "values": {"band_gap_eV": 4.23, "gap_type": "indirect", "valence_top_at": "near k = (0.32, 0.32, 0.18)", "conduction_bottom_at": "A", "least_direct_gap_eV": 4.33, "least_direct_gap_at": "A", "band_gap_with_spin_orbit_eV": 4.2, "least_direct_gap_with_spin_orbit_eV": 4.31}, "structure": {"cell": {"a": 5.926, "c": 5.546}, "sites": [["Tl", "1a", 0, 0, 0], ["Hg", "1d", "1/3", "2/3", 0.5], ["Sc", "1f", "2/3", "1/3", 0.5], ["F", "6l", 0.3968, 0.0354, 0.2977]], "relaxed_in": "r²SCAN", "starting_structure": "a calculated one from the Alexandria database"}, "ground_state": {"method": "r²SCAN", "program": "dft", "energy_above_hull_meV_per_atom": 62, "band_gap_eV": 3.31, "band_gap_with_spin_orbit_eV": 3.27, "magnetic_order": "none"}, "notes_on_the_results": {"on_the_method": {"known_error": "In our tests on ten ionic halides to which it gave 4 to 6 eV, HSE06 was 1.1 to 2.6 eV narrower than the measured band gap."}}, "run_times": {"this_property": ["HSE06 single point with band energies, 2 runs (9 atoms): 17 s (3×3×3 k-mesh, bands at 2 k-points) and 19 s (4×4×4 k-mesh, bands at 1 k-point) on 16 vCPUs (Intel Xeon).", "HSE06+SOC single point with band energies (9 atoms, 3×3×3 k-mesh, bands at 2 k-points): 3.1 min on 16 vCPUs (Intel Xeon).", "Together these used 60 vCPU-minutes."]}}